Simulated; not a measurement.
{"property": "adsorption energy", "adsorbate": "AlMe2Cl", "adsorbate_name": "chlorodimethylaluminium", "adsorbate_formula": "C2H6AlCl", "surface": "bare NiAl(110)", "series": ["Adsorption of the methylaluminium chlorides on bare NiAl(110), changing the number of Cl", "Adsorption of compounds of Al on bare NiAl(110), changing the ligands", "Adsorption of AlMe2Cl on bare silicides and aluminides, changing the compound"], "definition": "The energy of the slab with one adsorbate, less those of the relaxed clean slab and the free adsorbate, so that a negative one means binding. It has no zero-point, thermal or spin–orbit term.", "method": "Plane-wave PAW DFT, with a dipole correction and Gaussian smearing of 0.2 eV, extrapolated to none. r²SCAN+rVV10 relaxed the slabs at a cutoff of 570 eV with a shifted 2×2 mesh, and their energies are single points with a Γ-centred 3×3 mesh. rev-vdW-DF2 and vdW-DF2 each relaxed the lowest structure and its references again, with no search of its own (so a looser form may be lower in it) and with the slab scaled to its own lattice, at 510 eV (570 for vdW-DF2). The free adsorbate is in a box, at Γ with 0.01 eV of smearing, relaxed from a conformer that the learned potential OrbMol chose. The DFT code's cutoffs are the middle of a smooth edge, and its single points have its search for lower electronic states. The slab's runs have no spin.", "slab": "The slab was cut from the bulk crystal, with 4 atomic layers. The lowest 2 are held at the bulk's places. Its cell has 32 Ni and 32 Al, and one adsorbate on one side, which is 1.08 per nm².", "search": "The learned potential PET-MAD with D3 and another learned potential proposed poses from 240 starts and 48 further moves. DFT took a few steps in 10 trials, and went on to relax 4. The search was for the whole molecule, and didn't look for its reactions, whose products may lie much lower. Starts were put in contact, so a barrier may lie between the gas and a structure here.", "known_errors": "Against 16 measured energies of NH₃ and small organic molecules on Cu, Ag, Au and Pt, r²SCAN+rVV10 failed our check. It missed them by 0.22 eV on average (31% of their mean), always binding too strongly, and changes between like cases by 0.22 eV (42%). The other methods' errors in the energies were 11% in rev-vdW-DF2, 34% in vdW-DF2 and 55% in RPBE (4 cases). None of those adsorbates had Al or Cl. Against the RPA on its own structures, on Cu, Ru, Mo and TiN, r²SCAN+rVV10 bound molecules more strongly by 0.42 eV on average (44%, in 38 cases), and atoms and radicals by 0.45 eV (12%, in 17). rev-vdW-DF2 did so by 21% and 13%. In 70 random cases, two searches that were at least as thorough as this one differed by over 0.05 eV in five (by up to 1.2 eV, or about 50%), and in a sixth only one of them found a minimum with the molecule whole. So a lower structure is missed in a few per cent or more. In 25 cases, 1.3 to 2 times the area moved the energy by 0.02 eV on average (1%), and 0.19 at most. On ten metallic faces two more held layers moved CO's and O's energies by 0.06 eV on average (2%), and by 0.13 at most.", "notes": ["The energies count from a single molecule, but its vapour can be largely dimers or larger clusters, from which it would bind less strongly."], "adsorption_energy_eV": {"r²SCAN+rVV10": -1.27, "rev-vdW-DF2": -1.15, "vdW-DF2": -0.62}, "agreement": "The 3 functionals agree on the sign. They span 0.65 eV, or 51% of r²SCAN+rVV10's value.", "the_same_from_half_of_[AlMe2Cl]2_eV": {"r²SCAN+rVV10": -0.55, "rev-vdW-DF2": -0.51, "vdW-DF2": -0.1}, "log10_of_the_desorption_rate_per_s": {"about": "Only an estimate, which takes the binding energy for the barrier. Its prefactor of 1e16 per second is assumed, and could be off by two or three powers of ten. Each 0.1 eV of error in the energy is about another, and r²SCAN+rVV10 mostly binds too strongly, so the true rate is probably higher, and may lie outside the range. A reaction may come first.", "150 °C": {"r²SCAN+rVV10": 1, "range_over_the_functionals": [1, 9]}, "300 °C": {"r²SCAN+rVV10": 5, "range_over_the_functionals": [5, 11]}}, "in_r²SCAN+rVV10": {"geometry": {"about": "A bond here is a distance within 0.4 Å of the sum of two covalent radii, or 0.3 Å with H.", "binding": "Its Al is bonded to 1 Ni of the surface; its Cl is bonded to 1 Al of the surface.", "bonds_to_the_surface": {"adsorbate Al (which had bonds to 2 C and 1 Cl) to surface Ni": {"ang": [2.49], "bond_index_ICOBI": [0.31]}, "adsorbate Cl (which had bonds to 1 Al) to surface Al": {"ang": [2.34], "bond_index_ICOBI": [0.49]}}, "height_of_its_lowest_Al_over_the_outermost_Al_and_Ni_ang": 2.37, "its_most_changed_bonds_free_and_adsorbed_ang": {"Al–Cl": [[2.112, 2.363]], "Al–C": [[1.937, 1.98], [1.937, 1.964]]}, "angles_free_and_adsorbed_deg": {"at its bonded Al": [[116.4, 116.5, 127.1], [100.1, 105.3, 115.7]]}, "largest_move_in_the_slab_but_for_H_ang": {"Al": 0.19}, "shortest_distance_to_its_periodic_images_ang": 4.8}, "parts_of_the_energy_eV": {"straining_the_slab": 0.1, "straining_the_adsorbate": 1.16, "between_its_periodic_images_without_the_slab": -0.02, "joining_the_two_in_those_shapes": -2.51}, "rVV10's_term_within_the_whole_eV": -0.4, "bader_charges_e": {"net_on_the_adsorbate's_atoms": -0.14, "at_its_closest_bonds_before_and_after": {"adsorbate Al (which had bonds to 2 C and 1 Cl)": [2.36, 2.27], "surface Ni": [-1.81, -2.35], "adsorbate Cl (which had bonds to 1 Al)": [-0.85, -0.88], "surface Al": [1.51, 1.81]}}, "dipole_of_the_free_adsorbate_debye": 2.09, "work_function_clean_and_covered_eV": [4.87, 4.97], "d_band_centre_of_the_clean_site_from_the_fermi_level_eV": {"Ni": -1.65}, "other_relaxed_structures": [{"binding": "Its Al is bonded to 1 Al and 1 Ni of the surface; its Cl is bonded to 1 Al of the surface.", "closest_bonds": ["adsorbate Al (which had bonds to 2 C and 1 Cl) to surface Ni, 2.40 Å", "adsorbate Cl (which had bonds to 1 Al) to surface Al, 2.40 Å"], "energy_from_the_same_zero_eV": -1.27}], "structure": {"about": "In Å, from the slab's nearest atom, with z along the outward normal.", "cell_ang": [[11.43, 0.0, 0.0], [-5.715, 8.082, 0.0], [0.0, 0.0, 27.0]], "adsorbate": ["Al -1.69 1.66 2.08", "C -3.19 0.61 2.84", "H -2.94 0.50 3.91", "H -3.36 -0.41 2.47", "H -4.14 1.15 2.77", "C -1.16 3.24 3.12", "H -1.85 4.08 3.00", "H -0.16 3.61 2.85", "H -1.14 2.98 4.18", "Cl 0.08 0.12 2.34"], "nearest_atoms_of_the_slab": ["Al 0.00 0.00 0.00", "Ni -1.47 2.02 -0.37", "Al -2.86 -0.01 -0.19", "Al 0.00 4.03 -0.20", "Ni -4.29 2.02 -0.39", "Al -2.86 4.04 -0.20", "Ni -4.29 -2.03 -0.39", "Al -5.72 -0.01 -0.20", "Ni 1.46 2.02 -0.41", "Ni 1.45 -2.02 -0.40", "Al 2.89 -0.01 -0.20", "Ni -1.43 -2.02 -0.41"]}}, "as_the_other_functionals_relaxed_it": {"rev-vdW-DF2": {"lattice_longer_by_percent": 0.8, "bond_from_its_Al_to_Ni_ang": 2.51}, "vdW-DF2": {"lattice_longer_by_percent": 2.8, "bond_from_its_Al_to_Ni_ang": 2.63}}, "orbital_levels_from_the_vacuum_eV": {"about": "An empty level within 1.2 eV of the vacuum is left out.", "r²SCAN+rVV10": {"free_adsorbate": {"highest_filled": -6.88}}}, "runs_below": "They are those on the slab with its adsorbate, and any that ran out of memory. The references' had like inputs, and are left out with their warnings. The first steps were stopped after six on purpose, which the DFT code can call a failure.", "run_times": ["relaxations with a learned potential, and not DFT (74 atoms): 28 s on one shared H100.", "search for poses with the learned potential PET-MAD-S 1.6.0 and D3 (74 atoms): 1,571 s on 16 vCPUs (AMD EPYC).", "r²SCAN+rVV10 first steps from several poses in the DFT code, 3 runs (74 atoms): 352 to 761 s each on 8 vCPUs (AMD EPYC, Intel Xeon).", "r²SCAN+rVV10 relaxation, 3 runs (74 atoms): 74 to 396 s each on 8 vCPUs (AMD EPYC).", "r²SCAN+rVV10 single point, 3 runs (74 atoms): 363 to 642 s each on 8 vCPUs (AMD EPYC).", "rev-vdW-DF2 relaxation (74 atoms): 149 s on 8 vCPUs (AMD EPYC).", "rev-vdW-DF2 single point (74 atoms): 92 s on 8 vCPUs (AMD EPYC).", "vdW-DF2 relaxation (74 atoms): 460 s on 8 vCPUs (AMD EPYC).", "vdW-DF2 single point (74 atoms): 152 s on 8 vCPUs (AMD EPYC).", "run in the DFT code that needed more memory: 62 s on 8 vCPUs (AMD EPYC)."]}